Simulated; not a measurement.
{"material": "amorphous Si₀.₉Sc₀.₁O₁.₉₅ on 4H-SiC", "family": "amorphous insulators on GaN and silicon carbide", "design": {"channel": "4H-SiC", "host": "Si", "guest": "Sc", "share": 0.1, "nitrogen": 0}, "what": "one periodic stack of amorphous Si₀.₉Sc₀.₁O₁.₉₅ and 4H-SiC(0001), with two interfaces", "formula": "Sc4C120H24O84Si153", "method": "Quenched from the melt with the learned potential PET-MAD, and partly relaxed in r²SCAN with the channel's inner planes held. The barriers use this stack's line-up, HSE06 edges for the channel, and dielectric-dependent PBE0 edges for the vibrating glass. The channel is two mirrored halves, whose backs are capped with hydrogen and face each other across a gap.", "check_against_measurements": {"summary": "Barriers for holes were compared with 18 photoemission values from three groups, mostly of simple oxides on GaN. A change of insulator within one group's values was 0.63 eV off, against 1.03 eV for predicting no change, but among the metal oxides alone it was hardly better than predicting no change. Barriers for electrons failed the same check (1.6 eV off, no better than no change), and oxynitrides, the interface's own dipole and the other properties are unchecked.", "properties": {"barrier for holes": {"bar": "missed, with an error in a change of 0.63 eV, where 0.5 was allowed and predicting no change gives 1.03", "least_change_taken_as_resolved": "0.65 eV"}}, "failed": {"barrier for electrons": "an error in a change of 1.63 eV, against a bar of 0.50 and 1.60 for predicting no change"}}, "known_limit": "Against 12 measured cases on GaN and SiC, ten of this method's conduction edges were within about 0.8 eV, as often high as low. MgO's was about 3 eV too low, and that of an oxide of Al and Ti 1.5 eV too high. So a change in the barrier for electrons between insulators was no better than predicting none.", "caveats": ["By our own rule, a cell is partly crystallised if its cations' strongest Bragg peak is over half a perfect crystal's. Glassy ones have 0.15 to 0.4 of it, and some lie between.", "The hybrid's gaps of these glasses can miss those of real films by about 2 eV either way. Silica's is 9.9 eV against a measured 8.9 (Afanas'ev and Stesmans, 2000), and MgO's barriers on GaN are 2.3 eV for holes and 0.1 for electrons, against a measured 1.2 and 2.8 (Supardan and colleagues, 2019)."], "against_photoemission": "This very pair wasn't compared. In the check's SiO₂ on 4H-SiC, the insulator's conduction edge over the channel's valence edge is 0.13 eV above one group's measured value, and the barrier for holes is 0.88 eV above one group's measured value. This design may miss by another amount.", "quench_ps": 13.8, "partly_crystallised": false, "strongest_bragg_peak_of_the_cations": 0.248, "barriers_ev": {"electrons": 4.179, "holes": 1.8}, "r2scan_gap_at_one_k_point_ev": 0.124, "largest_force_left_ev_angstrom": 0.035, "structure_from_learned_potential": {"lattice_angstrom": [[9.228, 5.328, 0.0], [-9.228, 5.328, 0.0], [0.0, 0.0, 45.952]], "sites_fractional": [["Si", 0.0001, 0.4971, 0.5956], ["Si", 0.1647, 0.8267, 0.5988], ["Si", 0.9969, 0.9979, 0.5997], ["Si", 0.1635, 0.3334, 0.5972], ["Si", 0.3377, 0.6707, 0.5976], ["Si", 0.3329, 0.1624, 0.5967], ["Si", 0.4959, 0.4922, 0.5973], ["Si", 0.6622, 0.8297, 0.5967], ["Si", 0.4997, 0.9996, 0.5948], ["Si", 0.6631, 0.3286, 0.5964], ["Si", 0.8291, 0.6644, 0.5944], ["Si", 0.835, 0.1704, 0.5967], ["C", 0.1678, 0.665, 0.5836], ["C", 0.3287, 0.9945, 0.5828], ["C", 0.1649, 0.1647, 0.5851], ["C", 0.3326, 0.4998, 0.5842], ["C", 0.5001, 0.8337, 0.5821], ["C", 0.4979, 0.3297, 0.5823], ["C", 0.6609, 0.6626, 0.5825], ["C", 0.8321, 0.9987, 0.5847], ["C", 0.6677, 0.1661, 0.5821], ["C", 0.8314, 0.4968, 0.5831], ["C", 0.0005, 0.8335, 0.5843], ["C", 0.0001, 0.3322, 0.5813], ["Si", 0.1674, 0.6668, 0.542], ["Si", 0.3318, 0.9985, 0.5417], ["Si", 0.166, 0.166, 0.5425], ["Si", 0.333, 0.5001, 0.5422], ["Si", 0.4999, 0.8333, 0.5414], ["Si", 0.4996, 0.3328, 0.5415], ["Si", 0.6649, 0.6656, 0.5415], ["Si", 0.8334, 0.9999, 0.5424], ["Si", 0.6672, 0.1668, 0.5414], ["Si", 0.8326, 0.4988, 0.5416], ["Si", 0.001, 0.8344, 0.5423], ["Si", 0.0001, 0.3332, 0.5411], ["C", 0.1667, 0.5, 0.528], ["C", 0.3333, 0.8333, 0.528], ["C", 0.1667, 1.0, 0.528], ["C", 0.3333, 0.3333, 0.528], ["C", 0.5, 0.6667, 0.528], ["C", 0.5, 0.1667, 0.528], ["C", 0.6667, 0.5, 0.528], ["C", 0.8333, 0.8333, 0.528], ["C", 0.6667, 1.0, 0.528], ["C", 0.8333, 0.3333, 0.528], ["C", 0.0, 0.6667, 0.528], ["C", 0.0, 0.1667, 0.528], ["Si", 0.1667, 0.5, 0.4868], ["Si", 0.3333, 0.8333, 0.4868], ["Si", 0.1667, 1.0, 0.4868], ["Si", 0.3333, 0.3333, 0.4868], ["Si", 0.5, 0.6667, 0.4868], ["Si", 0.5, 0.1667, 0.4868], ["Si", 0.6667, 0.5, 0.4868], ["Si", 0.8333, 0.8333, 0.4868], ["Si", 0.6667, 1.0, 0.4868], ["Si", 0.8333, 0.3333, 0.4868], ["Si", 0.0, 0.6667, 0.4868], ["Si", 0.0, 0.1667, 0.4868], ["C", 0.1667, 0.6667, 0.4731], ["C", 0.3333, 0.0, 0.4731], ["C", 0.1667, 0.1667, 0.4731], ["C", 0.3333, 0.5, 0.4731], ["C", 0.5, 0.8333, 0.4731], ["C", 0.5, 0.3333, 0.4731], ["C", 0.6667, 0.6667, 0.4731], ["C", 0.8333, 0.0, 0.4731], ["C", 0.6667, 0.1667, 0.4731], ["C", 0.8333, 0.5, 0.4731], ["C", 0.0, 0.8333, 0.4731], ["C", 0.0, 0.3333, 0.4731], ["Si", 0.1667, 0.6667, 0.432], ["Si", 0.3333, 0.0, 0.432], ["Si", 0.1667, 0.1667, 0.432], ["Si", 0.3333, 0.5, 0.432], ["Si", 0.5, 0.8333, 0.432], ["Si", 0.5, 0.3333, 0.432], ["Si", 0.6667, 0.6667, 0.432], ["Si", 0.8333, 0.0, 0.432], ["Si", 0.6667, 0.1667, 0.432], ["Si", 0.8333, 0.5, 0.432], ["Si", 0.0, 0.8333, 0.432], ["Si", 0.0, 0.3333, 0.432], ["C", 1.0, 0.5, 0.4184], ["C", 0.1667, 0.8333, 0.4184], ["C", 0.0, 0.0, 0.4184], ["C", 0.1667, 0.3333, 0.4184], ["C", 0.3333, 0.6667, 0.4184], ["C", 0.3333, 0.1667, 0.4184], ["C", 0.5, 0.5, 0.4184], ["C", 0.6667, 0.8333, 0.4184], ["C", 0.5, 1.0, 0.4184], ["C", 0.6667, 0.3333, 0.4184], ["C", 0.8333, 0.6667, 0.4184], ["C", 0.8333, 0.1667, 0.4184], ["Si", 1.0, 0.5, 0.3772], ["Si", 0.1667, 0.8333, 0.3772], ["Si", 0.0, 0.0, 0.3772], ["Si", 0.1667, 0.3333, 0.3772], ["Si", 0.3333, 0.6667, 0.3772], ["Si", 0.3333, 0.1667, 0.3772], ["Si", 0.5, 0.5, 0.3772], ["Si", 0.6667, 0.8333, 0.3772], ["Si", 0.5, 1.0, 0.3772], ["Si", 0.6667, 0.3333, 0.3772], ["Si", 0.8333, 0.6667, 0.3772], ["Si", 0.8333, 0.1667, 0.3772], ["C", 0.1667, 0.6667, 0.3635], ["C", 0.3333, 0.0, 0.3635], ["C", 0.1667, 0.1667, 0.3635], ["C", 0.3333, 0.5, 0.3635], ["C", 0.5, 0.8333, 0.3635], ["C", 0.5, 0.3333, 0.3635], ["C", 0.6667, 0.6667, 0.3635], ["C", 0.8333, 0.0, 0.3635], ["C", 0.6667, 0.1667, 0.3635], ["C", 0.8333, 0.5, 0.3635], ["C", 0.0, 0.8333, 0.3635], ["C", 0.0, 0.3333, 0.3635], ["H", 0.1667, 0.6667, 0.3402], ["H", 0.3333, 0.0, 0.3402], ["H", 0.1667, 0.1667, 0.3402], ["H", 0.3333, 0.5, 0.3402], ["H", 0.5, 0.8333, 0.3402], ["H", 0.5, 0.3333, 0.3402], ["H", 0.6667, 0.6667, 0.3402], ["H", 0.8333, 0.0, 0.3402], ["H", 0.6667, 0.1667, 0.3402], ["H", 0.8333, 0.5, 0.3402], ["H", 0.0, 0.8333, 0.3402], ["H", 0.0, 0.3333, 0.3402], ["Si", 0.0025, 0.5014, 0.0001], ["Si", 0.1712, 0.8435, 0.9999], ["Si", 0.0003, 0.0041, 0.9988], ["Si", 0.1664, 0.3382, 0.0006], ["Si", 0.3355, 0.6722, 0.0072], ["Si", 0.3351, 0.1712, 0.0014], ["Si", 0.5047, 0.5064, 0.0003], ["Si", 0.6721, 0.846, 0.9996], ["Si", 0.4969, 0.0071, 0.0006], ["Si", 0.6651, 0.339, 0.001], ["Si", 0.8315, 0.6674, 0.0001], ["Si", 0.8343, 0.1772, 0.0005], ["C", 0.1679, 0.6726, 0.013], ["C", 0.3332, 0.0045, 0.0156], ["C", 0.1669, 0.1709, 0.0129], ["C", 0.3365, 0.5049, 0.0134], ["C", 0.5019, 0.8403, 0.0132], ["C", 0.4996, 0.339, 0.0147], ["C", 0.6682, 0.6752, 0.0135], ["C", 0.8371, 0.0091, 0.0134], ["C", 0.6646, 0.1707, 0.0137], ["C", 0.8364, 0.503, 0.0137], ["C", 0.0001, 0.8358, 0.0123], ["C", 0.0023, 0.3382, 0.0148], ["Si", 0.1663, 0.6677, 0.0554], ["Si", 0.3333, 0.001, 0.0556], ["Si", 0.166, 0.1669, 0.0546], ["Si", 0.334, 0.5002, 0.0555], ["Si", 0.5008, 0.8349, 0.0555], ["Si", 0.5, 0.3341, 0.0553], ["Si", 0.6674, 0.6684, 0.0547], ["Si", 0.8346, 0.0017, 0.0546], ["Si", 0.6661, 0.1676, 0.0549], ["Si", 0.8338, 0.5002, 0.0549], ["Si", 0.9999, 0.834, 0.0543], ["Si", 0.9998, 0.3334, 0.0553], ["C", 0.1667, 0.5, 0.0684], ["C", 0.3333, 0.8333, 0.0684], ["C", 0.1667, 1.0, 0.0684], ["C", 0.3333, 0.3333, 0.0684], ["C", 0.5, 0.6667, 0.0684], ["C", 0.5, 0.1667, 0.0684], ["C", 0.6667, 0.5, 0.0684], ["C", 0.8333, 0.8333, 0.0684], ["C", 0.6667, 1.0, 0.0684], ["C", 0.8333, 0.3333, 0.0684], ["C", 0.0, 0.6667, 0.0684], ["C", 0.0, 0.1667, 0.0684], ["Si", 0.1667, 0.5, 0.1096], ["Si", 0.3333, 0.8333, 0.1096], ["Si", 0.1667, 1.0, 0.1096], ["Si", 0.3333, 0.3333, 0.1096], ["Si", 0.5, 0.6667, 0.1096], ["Si", 0.5, 0.1667, 0.1096], ["Si", 0.6667, 0.5, 0.1096], ["Si", 0.8333, 0.8333, 0.1096], ["Si", 0.6667, 1.0, 0.1096], ["Si", 0.8333, 0.3333, 0.1096], ["Si", 0.0, 0.6667, 0.1096], ["Si", 0.0, 0.1667, 0.1096], ["C", 0.1667, 0.6667, 0.1233], ["C", 0.3333, 0.0, 0.1233], ["C", 0.1667, 0.1667, 0.1233], ["C", 0.3333, 0.5, 0.1233], ["C", 0.5, 0.8333, 0.1233], ["C", 0.5, 0.3333, 0.1233], ["C", 0.6667, 0.6667, 0.1233], ["C", 0.8333, 0.0, 0.1233], ["C", 0.6667, 0.1667, 0.1233], ["C", 0.8333, 0.5, 0.1233], ["C", 0.0, 0.8333, 0.1233], ["C", 0.0, 0.3333, 0.1233], ["Si", 0.1667, 0.6667, 0.1644], ["Si", 0.3333, 0.0, 0.1644], ["Si", 0.1667, 0.1667, 0.1644], ["Si", 0.3333, 0.5, 0.1644], ["Si", 0.5, 0.8333, 0.1644], ["Si", 0.5, 0.3333, 0.1644], ["Si", 0.6667, 0.6667, 0.1644], ["Si", 0.8333, 0.0, 0.1644], ["Si", 0.6667, 0.1667, 0.1644], ["Si", 0.8333, 0.5, 0.1644], ["Si", 0.0, 0.8333, 0.1644], ["Si", 0.0, 0.3333, 0.1644], ["C", 1.0, 0.5, 0.178], ["C", 0.1667, 0.8333, 0.178], ["C", 0.0, 0.0, 0.178], ["C", 0.1667, 0.3333, 0.178], ["C", 0.3333, 0.6667, 0.178], ["C", 0.3333, 0.1667, 0.178], ["C", 0.5, 0.5, 0.178], ["C", 0.6667, 0.8333, 0.178], ["C", 0.5, 1.0, 0.178], ["C", 0.6667, 0.3333, 0.178], ["C", 0.8333, 0.6667, 0.178], ["C", 0.8333, 0.1667, 0.178], ["Si", 1.0, 0.5, 0.2192], ["Si", 0.1667, 0.8333, 0.2192], ["Si", 0.0, 0.0, 0.2192], ["Si", 0.1667, 0.3333, 0.2192], ["Si", 0.3333, 0.6667, 0.2192], ["Si", 0.3333, 0.1667, 0.2192], ["Si", 0.5, 0.5, 0.2192], ["Si", 0.6667, 0.8333, 0.2192], ["Si", 0.5, 1.0, 0.2192], ["Si", 0.6667, 0.3333, 0.2192], ["Si", 0.8333, 0.6667, 0.2192], ["Si", 0.8333, 0.1667, 0.2192], ["C", 0.1667, 0.6667, 0.2329], ["C", 0.3333, 0.0, 0.2329], ["C", 0.1667, 0.1667, 0.2329], ["C", 0.3333, 0.5, 0.2329], ["C", 0.5, 0.8333, 0.2329], ["C", 0.5, 0.3333, 0.2329], ["C", 0.6667, 0.6667, 0.2329], ["C", 0.8333, 0.0, 0.2329], ["C", 0.6667, 0.1667, 0.2329], ["C", 0.8333, 0.5, 0.2329], ["C", 0.0, 0.8333, 0.2329], ["C", 0.0, 0.3333, 0.2329], ["H", 0.1667, 0.6667, 0.2562], ["H", 0.3333, 0.0, 0.2562], ["H", 0.1667, 0.1667, 0.2562], ["H", 0.3333, 0.5, 0.2562], ["H", 0.5, 0.8333, 0.2562], ["H", 0.5, 0.3333, 0.2562], ["H", 0.6667, 0.6667, 0.2562], ["H", 0.8333, 0.0, 0.2562], ["H", 0.6667, 0.1667, 0.2562], ["H", 0.8333, 0.5, 0.2562], ["H", 0.0, 0.8333, 0.2562], ["H", 0.0, 0.3333, 0.2562], ["Si", 0.7661, 0.0819, 0.8154], ["Si", 0.3055, 0.9292, 0.7507], ["Si", 0.9779, 0.9619, 0.9287], ["O", 0.3382, 0.1544, 0.9662], ["O", 0.9981, 0.9997, 0.9636], ["Si", 0.1264, 0.7416, 0.6677], ["O", 0.3149, 0.1493, 0.8666], ["O", 0.7208, 0.1865, 0.8344], ["Si", 0.469, 0.8932, 0.7951], ["O", 0.9527, 0.8043, 0.9205], ["O", 0.6678, 0.5272, 0.676], ["O", 0.9721, 0.669, 0.7963], ["O", 0.6398, 0.0061, 0.7917], ["O", 0.4483, 0.417, 0.8514], ["O", 0.9835, 0.5069, 0.7252], ["O", 0.0246, 0.5001, 0.9651], ["O", 0.1852, 0.6408, 0.6806], ["O", 0.6448, 0.8178, 0.6321], ["O", 0.2486, 0.594, 0.9328], ["O", 0.2208, 0.4935, 0.7221], ["O", 0.366, 0.2886, 0.75], ["Si", 0.6766, 0.9244, 0.931], ["O", 0.1645, 0.2682, 0.8452], ["O", 0.1577, 0.7031, 0.8387], ["O", 0.0612, 0.0352, 0.6939], ["O", 0.7885, 0.3532, 0.9186], ["O", 0.3527, 0.156, 0.6321], ["O", 0.547, 0.8885, 0.678], ["O", 0.3281, 0.7523, 0.8833], ["O", 0.9154, 0.5986, 0.8877], ["O", 0.1154, 0.5314, 0.7929], ["Si", 0.8168, 0.6541, 0.6631], ["Si", 0.0982, 0.499, 0.703], ["O", 0.5791, 0.2987, 0.7237], ["Si", 0.9337, 0.9757, 0.6694], ["O", 0.3413, 0.0317, 0.9164], ["Si", 0.0433, 0.597, 0.8145], ["Si", 0.1009, 0.9298, 0.7124], ["O", 0.9213, 0.1821, 0.8017], ["Si", 0.1143, 0.4437, 0.9443], ["O", 0.745, 0.7018, 0.815], ["Si", 0.3147, 0.7327, 0.8478], ["O", 0.4309, 0.7449, 0.7797], ["O", 0.1415, 0.335, 0.6328], ["O", 0.548, 0.5418, 0.7282], ["Sc", 0.7302, 0.7199, 0.727], ["O", 0.6635, 0.4978, 0.9158], ["Sc", 0.097, 0.348, 0.8138], ["O", 0.4886, 0.1389, 0.6785], ["O", 0.8291, 0.9524, 0.9184], ["O", 0.3909, 0.5426, 0.8943], ["Sc", 0.2652, 0.5853, 0.7603], ["O", 0.1611, 0.8077, 0.6344], ["O", 0.9547, 0.7934, 0.7261], ["Si", 0.3725, 0.6721, 0.9074], ["Sc", 0.9774, 0.6472, 0.7516], ["Si", 0.5007, 0.4863, 0.6677], ["O", 0.9525, 0.6416, 0.6728], ["Si", 0.0012, 0.3425, 0.646], ["O", 0.8703, 0.8081, 0.8652], ["Si", 0.4421, 0.5579, 0.8601], ["O", 0.769, 0.6132, 0.7623], ["O", 0.2056, 0.754, 0.7491], ["O", 0.4049, 0.3516, 0.6894], ["O", 0.7021, 0.8867, 0.7241], ["O", 0.182, 0.8796, 0.6892], ["Si", 0.8274, 0.2375, 0.931], ["Si", 0.3714, 0.3486, 0.7825], ["Si", 0.748, 0.797, 0.8421], ["O", 0.7083, 0.4263, 0.81], ["O", 0.6388, 0.3027, 0.632], ["Si", 0.4964, 0.1543, 0.6445], ["O", 0.4765, 0.0071, 0.9652], ["O", 0.5204, 0.5058, 0.9647], ["O", 0.4396, 0.8695, 0.8309], ["O", 0.1349, 0.8762, 0.8792], ["O", 0.4436, 0.006, 0.7293], ["Si", 0.6977, 0.5607, 0.794], ["O", 0.8565, 0.2018, 0.632], ["O", 0.1741, 0.3617, 0.9657], ["O", 0.0014, 0.3169, 0.9228], ["O", 0.6939, 0.0802, 0.9223], ["O", 0.4865, 0.6272, 0.6742], ["O", 0.6957, 0.3709, 0.866], ["O", 0.9389, 0.4485, 0.8342], ["O", 0.4819, 0.4664, 0.6326], ["Si", 0.3386, 0.0154, 0.9507], ["O", 0.2525, 0.4003, 0.784], ["Si", 0.2298, 0.038, 0.892], ["O", 0.8348, 0.0439, 0.677], ["Si", 0.7648, 0.4537, 0.8956], ["O", 0.3637, 0.6981, 0.633], ["O", 0.8031, 0.6403, 0.9652], ["Si", 0.4741, 0.3715, 0.7228], ["O", 0.7705, 0.9564, 0.836], ["O", 0.1238, 0.078, 0.9116], ["O", 0.0024, 0.4837, 0.6311], ["O", 0.8289, 0.801, 0.6769], ["O", 0.5242, 0.4904, 0.7903], ["Si", 0.5058, 0.7613, 0.6546], ["Si", 0.9655, 0.7685, 0.8862], ["O", 0.5016, 0.016, 0.6303], ["Si", 0.6934, 0.9838, 0.6983], ["O", 0.3241, 0.5842, 0.8421], ["Si", 0.5535, 0.1466, 0.7107], ["O", 0.5957, 0.7059, 0.8598], ["O", 0.677, 0.8802, 0.9654], ["O", 0.197, 0.8686, 0.9646], ["O", 0.8139, 0.6621, 0.6289], ["O", 0.3727, 0.9642, 0.7836], ["O", 0.2031, 0.9968, 0.741], ["O", 0.3367, 0.2295, 0.8087], ["O", 0.9906, 0.9955, 0.6358], ["O", 0.8347, 0.2076, 0.9662], ["Si", 0.7604, 0.354, 0.8345], ["O", 0.6561, 0.358, 0.966], ["Si", 0.3087, 0.259, 0.8422], ["Si", 0.6604, 0.5002, 0.9505], ["O", 0.0112, 0.3595, 0.6804], ["O", 0.6959, 0.1309, 0.7087], ["O", 0.5224, 0.7949, 0.9215]]}, "structure_after_r2scan": {"lattice_angstrom": [[9.228, 5.328, 0.0], [-9.228, 5.328, 0.0], [0.0, 0.0, 45.952]], "sites_fractional": [["Si", 1.0, 0.4957, 0.5951], ["Si", 0.1646, 0.8249, 0.5984], ["Si", 0.997, 0.9961, 0.5995], ["Si", 0.1638, 0.3322, 0.5966], ["Si", 0.338, 0.6694, 0.5972], ["Si", 0.3334, 0.1613, 0.5964], ["Si", 0.496, 0.491, 0.5969], ["Si", 0.6624, 0.8283, 0.5962], ["Si", 0.4997, 0.9982, 0.5944], ["Si", 0.6629, 0.327, 0.596], ["Si", 0.8293, 0.6629, 0.5943], ["Si", 0.8348, 0.1688, 0.5961], ["C", 0.1678, 0.6636, 0.5832], ["C", 0.3284, 0.993, 0.5826], ["C", 0.1651, 0.1633, 0.585], ["C", 0.3328, 0.4987, 0.5838], ["C", 0.5004, 0.8328, 0.5818], ["C", 0.498, 0.3288, 0.582], ["C", 0.6616, 0.6615, 0.5823], ["C", 0.8323, 0.9974, 0.5845], ["C", 0.6677, 0.1647, 0.5817], ["C", 0.8315, 0.4957, 0.5829], ["C", 0.0003, 0.832, 0.5841], ["C", 0.0, 0.331, 0.5809], ["Si", 0.1674, 0.6665, 0.542], ["Si", 0.3317, 0.9982, 0.5418], ["Si", 0.1661, 0.1657, 0.5426], ["Si", 0.3331, 0.4999, 0.5422], ["Si", 0.5, 0.8333, 0.5413], ["Si", 0.4997, 0.3327, 0.5415], ["Si", 0.6649, 0.6654, 0.5416], ["Si", 0.8334, 0.9996, 0.5424], ["Si", 0.6673, 0.1666, 0.5413], ["Si", 0.8326, 0.4985, 0.5417], ["Si", 0.001, 0.8342, 0.5424], ["Si", 0.0001, 0.333, 0.541], ["C", 0.1667, 0.5, 0.528], ["C", 0.3333, 0.8333, 0.528], ["C", 0.1667, 1.0, 0.528], ["C", 0.3333, 0.3333, 0.528], ["C", 0.5, 0.6667, 0.528], ["C", 0.5, 0.1667, 0.528], ["C", 0.6667, 0.5, 0.528], ["C", 0.8333, 0.8333, 0.528], ["C", 0.6667, 1.0, 0.528], ["C", 0.8333, 0.3333, 0.528], ["C", 0.0, 0.6667, 0.528], ["C", 0.0, 0.1667, 0.528], ["Si", 0.1667, 0.5, 0.4868], ["Si", 0.3333, 0.8333, 0.4868], ["Si", 0.1667, 1.0, 0.4868], ["Si", 0.3333, 0.3333, 0.4868], ["Si", 0.5, 0.6667, 0.4868], ["Si", 0.5, 0.1667, 0.4868], ["Si", 0.6667, 0.5, 0.4868], ["Si", 0.8333, 0.8333, 0.4868], ["Si", 0.6667, 1.0, 0.4868], ["Si", 0.8333, 0.3333, 0.4868], ["Si", 0.0, 0.6667, 0.4868], ["Si", 0.0, 0.1667, 0.4868], ["C", 0.1667, 0.6667, 0.4731], ["C", 0.3333, 0.0, 0.4731], ["C", 0.1667, 0.1667, 0.4731], ["C", 0.3333, 0.5, 0.4731], ["C", 0.5, 0.8333, 0.4731], ["C", 0.5, 0.3333, 0.4731], ["C", 0.6667, 0.6667, 0.4731], ["C", 0.8333, 0.0, 0.4731], ["C", 0.6667, 0.1667, 0.4731], ["C", 0.8333, 0.5, 0.4731], ["C", 0.0, 0.8333, 0.4731], ["C", 0.0, 0.3333, 0.4731], ["Si", 0.1667, 0.6667, 0.432], ["Si", 0.3333, 0.0, 0.432], ["Si", 0.1667, 0.1667, 0.432], ["Si", 0.3333, 0.5, 0.432], ["Si", 0.5, 0.8333, 0.432], ["Si", 0.5, 0.3333, 0.432], ["Si", 0.6667, 0.6667, 0.432], ["Si", 0.8333, 0.0, 0.432], ["Si", 0.6667, 0.1667, 0.432], ["Si", 0.8333, 0.5, 0.432], ["Si", 0.0, 0.8333, 0.432], ["Si", 0.0, 0.3333, 0.432], ["C", 1.0, 0.5, 0.4184], ["C", 0.1667, 0.8333, 0.4184], ["C", 0.0, 0.0, 0.4184], ["C", 0.1667, 0.3333, 0.4184], ["C", 0.3333, 0.6667, 0.4184], ["C", 0.3333, 0.1667, 0.4184], ["C", 0.5, 0.5, 0.4184], ["C", 0.6667, 0.8333, 0.4184], ["C", 0.5, 1.0, 0.4184], ["C", 0.6667, 0.3333, 0.4184], ["C", 0.8333, 0.6667, 0.4184], ["C", 0.8333, 0.1667, 0.4184], ["Si", 1.0, 0.5, 0.3772], ["Si", 0.1667, 0.8333, 0.3772], ["Si", 0.0, 0.0, 0.3772], ["Si", 0.1667, 0.3333, 0.3772], ["Si", 0.3333, 0.6667, 0.3772], ["Si", 0.3333, 0.1667, 0.3772], ["Si", 0.5, 0.5, 0.3772], ["Si", 0.6667, 0.8333, 0.3772], ["Si", 0.5, 1.0, 0.3772], ["Si", 0.6667, 0.3333, 0.3772], ["Si", 0.8333, 0.6667, 0.3772], ["Si", 0.8333, 0.1667, 0.3772], ["C", 0.1667, 0.6667, 0.3635], ["C", 0.3333, 0.0, 0.3635], ["C", 0.1667, 0.1667, 0.3635], ["C", 0.3333, 0.5, 0.3635], ["C", 0.5, 0.8333, 0.3635], ["C", 0.5, 0.3333, 0.3635], ["C", 0.6667, 0.6667, 0.3635], ["C", 0.8333, 0.0, 0.3635], ["C", 0.6667, 0.1667, 0.3635], ["C", 0.8333, 0.5, 0.3635], ["C", 0.0, 0.8333, 0.3635], ["C", 0.0, 0.3333, 0.3635], ["H", 0.1667, 0.6667, 0.3402], ["H", 0.3333, 0.0, 0.3402], ["H", 0.1667, 0.1667, 0.3402], ["H", 0.3333, 0.5, 0.3402], ["H", 0.5, 0.8333, 0.3402], ["H", 0.5, 0.3333, 0.3402], ["H", 0.6667, 0.6667, 0.3402], ["H", 0.8333, 0.0, 0.3402], ["H", 0.6667, 0.1667, 0.3402], ["H", 0.8333, 0.5, 0.3402], ["H", 0.0, 0.8333, 0.3402], ["H", 0.0, 0.3333, 0.3402], ["Si", 0.0015, 0.4985, 0.9996], ["Si", 0.1709, 0.8404, 0.9994], ["Si", 0.9999, 0.0005, 0.998], ["Si", 0.1651, 0.3347, 0.0001], ["Si", 0.3349, 0.6697, 0.0063], ["Si", 0.3347, 0.1683, 0.0006], ["Si", 0.5041, 0.5031, 0.9995], ["Si", 0.6712, 0.8416, 0.9995], ["Si", 0.4975, 0.0047, 0.0001], ["Si", 0.6653, 0.3366, 0.0005], ["Si", 0.8308, 0.6648, 0.9996], ["Si", 0.8332, 0.173, 0.0], ["C", 0.1668, 0.6698, 0.0129], ["C", 0.3334, 0.0023, 0.0153], ["C", 0.1664, 0.1681, 0.0124], ["C", 0.3357, 0.5018, 0.013], ["C", 0.5018, 0.838, 0.0131], ["C", 0.499, 0.336, 0.0143], ["C", 0.6674, 0.672, 0.0134], ["C", 0.8368, 0.0059, 0.013], ["C", 0.6649, 0.1688, 0.0134], ["C", 0.8362, 0.5012, 0.0135], ["C", 0.9997, 0.8333, 0.0121], ["C", 0.0009, 0.335, 0.0145], ["Si", 0.1662, 0.6673, 0.0552], ["Si", 0.3334, 0.0007, 0.0553], ["Si", 0.1658, 0.1663, 0.0542], ["Si", 0.3341, 0.4999, 0.0553], ["Si", 0.5005, 0.8343, 0.0553], ["Si", 0.4998, 0.3336, 0.0549], ["Si", 0.6671, 0.6678, 0.0545], ["Si", 0.8348, 0.0012, 0.0543], ["Si", 0.6659, 0.1673, 0.0546], ["Si", 0.834, 0.4998, 0.0546], ["Si", 0.9998, 0.8334, 0.054], ["Si", 0.9994, 0.3328, 0.055], ["C", 0.1667, 0.5, 0.0684], ["C", 0.3333, 0.8333, 0.0684], ["C", 0.1667, 1.0, 0.0684], ["C", 0.3333, 0.3333, 0.0684], ["C", 0.5, 0.6667, 0.0684], ["C", 0.5, 0.1667, 0.0684], ["C", 0.6667, 0.5, 0.0684], ["C", 0.8333, 0.8333, 0.0684], ["C", 0.6667, 1.0, 0.0684], ["C", 0.8333, 0.3333, 0.0684], ["C", 0.0, 0.6667, 0.0684], ["C", 0.0, 0.1667, 0.0684], ["Si", 0.1667, 0.5, 0.1096], ["Si", 0.3333, 0.8333, 0.1096], ["Si", 0.1667, 1.0, 0.1096], ["Si", 0.3333, 0.3333, 0.1096], ["Si", 0.5, 0.6667, 0.1096], ["Si", 0.5, 0.1667, 0.1096], ["Si", 0.6667, 0.5, 0.1096], ["Si", 0.8333, 0.8333, 0.1096], ["Si", 0.6667, 1.0, 0.1096], ["Si", 0.8333, 0.3333, 0.1096], ["Si", 0.0, 0.6667, 0.1096], ["Si", 0.0, 0.1667, 0.1096], ["C", 0.1667, 0.6667, 0.1233], ["C", 0.3333, 0.0, 0.1233], ["C", 0.1667, 0.1667, 0.1233], ["C", 0.3333, 0.5, 0.1233], ["C", 0.5, 0.8333, 0.1233], ["C", 0.5, 0.3333, 0.1233], ["C", 0.6667, 0.6667, 0.1233], ["C", 0.8333, 0.0, 0.1233], ["C", 0.6667, 0.1667, 0.1233], ["C", 0.8333, 0.5, 0.1233], ["C", 0.0, 0.8333, 0.1233], ["C", 0.0, 0.3333, 0.1233], ["Si", 0.1667, 0.6667, 0.1644], ["Si", 0.3333, 0.0, 0.1644], ["Si", 0.1667, 0.1667, 0.1644], ["Si", 0.3333, 0.5, 0.1644], ["Si", 0.5, 0.8333, 0.1644], ["Si", 0.5, 0.3333, 0.1644], ["Si", 0.6667, 0.6667, 0.1644], ["Si", 0.8333, 0.0, 0.1644], ["Si", 0.6667, 0.1667, 0.1644], ["Si", 0.8333, 0.5, 0.1644], ["Si", 0.0, 0.8333, 0.1644], ["Si", 0.0, 0.3333, 0.1644], ["C", 1.0, 0.5, 0.178], ["C", 0.1667, 0.8333, 0.178], ["C", 0.0, 0.0, 0.178], ["C", 0.1667, 0.3333, 0.178], ["C", 0.3333, 0.6667, 0.178], ["C", 0.3333, 0.1667, 0.178], ["C", 0.5, 0.5, 0.178], ["C", 0.6667, 0.8333, 0.178], ["C", 0.5, 1.0, 0.178], ["C", 0.6667, 0.3333, 0.178], ["C", 0.8333, 0.6667, 0.178], ["C", 0.8333, 0.1667, 0.178], ["Si", 1.0, 0.5, 0.2192], ["Si", 0.1667, 0.8333, 0.2192], ["Si", 0.0, 0.0, 0.2192], ["Si", 0.1667, 0.3333, 0.2192], ["Si", 0.3333, 0.6667, 0.2192], ["Si", 0.3333, 0.1667, 0.2192], ["Si", 0.5, 0.5, 0.2192], ["Si", 0.6667, 0.8333, 0.2192], ["Si", 0.5, 1.0, 0.2192], ["Si", 0.6667, 0.3333, 0.2192], ["Si", 0.8333, 0.6667, 0.2192], ["Si", 0.8333, 0.1667, 0.2192], ["C", 0.1667, 0.6667, 0.2329], ["C", 0.3333, 0.0, 0.2329], ["C", 0.1667, 0.1667, 0.2329], ["C", 0.3333, 0.5, 0.2329], ["C", 0.5, 0.8333, 0.2329], ["C", 0.5, 0.3333, 0.2329], ["C", 0.6667, 0.6667, 0.2329], ["C", 0.8333, 0.0, 0.2329], ["C", 0.6667, 0.1667, 0.2329], ["C", 0.8333, 0.5, 0.2329], ["C", 0.0, 0.8333, 0.2329], ["C", 0.0, 0.3333, 0.2329], ["H", 0.1667, 0.6667, 0.2562], ["H", 0.3333, 0.0, 0.2562], ["H", 0.1667, 0.1667, 0.2562], ["H", 0.3333, 0.5, 0.2562], ["H", 0.5, 0.8333, 0.2562], ["H", 0.5, 0.3333, 0.2562], ["H", 0.6667, 0.6667, 0.2562], ["H", 0.8333, 0.0, 0.2562], ["H", 0.6667, 0.1667, 0.2562], ["H", 0.8333, 0.5, 0.2562], ["H", 0.0, 0.8333, 0.2562], ["H", 0.0, 0.3333, 0.2562], ["Si", 0.7687, 0.0645, 0.8161], ["Si", 0.3091, 0.9197, 0.7504], ["Si", 0.9778, 0.9439, 0.9283], ["O", 0.338, 0.1498, 0.9654], ["O", 0.9983, 0.9918, 0.9627], ["Si", 0.1262, 0.7359, 0.6672], ["O", 0.312, 0.1302, 0.8651], ["O", 0.7211, 0.1705, 0.8342], ["Si", 0.4736, 0.8796, 0.7945], ["O", 0.9621, 0.7891, 0.9211], ["O", 0.6671, 0.5196, 0.6746], ["O", 0.9737, 0.6593, 0.7971], ["O", 0.6458, 0.9887, 0.7916], ["O", 0.4484, 0.4002, 0.8504], ["O", 0.9872, 0.5027, 0.7244], ["O", 0.0211, 0.4939, 0.9645], ["O", 0.1857, 0.6343, 0.6794], ["O", 0.6442, 0.8142, 0.6315], ["O", 0.2441, 0.5823, 0.9317], ["O", 0.2243, 0.4879, 0.7208], ["O", 0.3627, 0.2812, 0.7487], ["Si", 0.6762, 0.9047, 0.9304], ["O", 0.1651, 0.255, 0.8449], ["O", 0.1613, 0.6861, 0.838], ["O", 0.0616, 0.0273, 0.6941], ["O", 0.7726, 0.3275, 0.9175], ["O", 0.3542, 0.1537, 0.6317], ["O", 0.5492, 0.8863, 0.6774], ["O", 0.3329, 0.7382, 0.8823], ["O", 0.9194, 0.5798, 0.8884], ["O", 0.1088, 0.5155, 0.7916], ["Si", 0.8171, 0.6488, 0.6629], ["Si", 0.1006, 0.494, 0.7022], ["O", 0.5783, 0.2918, 0.7232], ["Si", 0.9355, 0.9706, 0.6694], ["O", 0.3417, 0.0228, 0.916], ["Si", 0.0429, 0.5829, 0.8143], ["Si", 0.1016, 0.9218, 0.7127], ["O", 0.9236, 0.1657, 0.8023], ["Si", 0.1091, 0.4352, 0.9439], ["O", 0.7415, 0.6815, 0.8156], ["Si", 0.3187, 0.7173, 0.847], ["O", 0.4324, 0.7318, 0.7784], ["O", 0.1414, 0.334, 0.632], ["O", 0.5517, 0.5367, 0.727], ["Sc", 0.7328, 0.7159, 0.7287], ["O", 0.6667, 0.4907, 0.9153], ["Sc", 0.0967, 0.336, 0.8138], ["O", 0.4898, 0.1342, 0.6782], ["O", 0.8236, 0.9204, 0.9178], ["O", 0.3847, 0.5226, 0.8937], ["Sc", 0.2631, 0.5732, 0.7597], ["O", 0.1602, 0.8034, 0.634], ["O", 0.9557, 0.7838, 0.7261], ["Si", 0.3711, 0.655, 0.9068], ["Sc", 0.979, 0.6375, 0.7521], ["Si", 0.5008, 0.4825, 0.6673], ["O", 0.9524, 0.6349, 0.672], ["Si", 0.0008, 0.3396, 0.6455], ["O", 0.8716, 0.7853, 0.8655], ["Si", 0.4418, 0.54, 0.8599], ["O", 0.7694, 0.5988, 0.7625], ["O", 0.2073, 0.7449, 0.7487], ["O", 0.4052, 0.3464, 0.6887], ["O", 0.7058, 0.8814, 0.7229], ["O", 0.1811, 0.8727, 0.6889], ["Si", 0.8232, 0.2218, 0.9303], ["Si", 0.3682, 0.335, 0.7817], ["Si", 0.7487, 0.7775, 0.8429], ["O", 0.7087, 0.4067, 0.8087], ["O", 0.6385, 0.2996, 0.6314], ["Si", 0.4973, 0.1519, 0.6443], ["O", 0.4787, 0.0044, 0.9646], ["O", 0.52, 0.5013, 0.9639], ["O", 0.4423, 0.8541, 0.83], ["O", 0.1377, 0.859, 0.8787], ["O", 0.4433, 0.9958, 0.7281], ["Si", 0.6962, 0.5429, 0.794], ["O", 0.8568, 0.1999, 0.6312], ["O", 0.1688, 0.3531, 0.9651], ["O", 0.997, 0.3097, 0.922], ["O", 0.6998, 0.0614, 0.9207], ["O", 0.4867, 0.6233, 0.6735], ["O", 0.6959, 0.3617, 0.865], ["O", 0.9385, 0.4332, 0.8338], ["O", 0.4808, 0.4638, 0.632], ["Si", 0.3393, 0.0103, 0.9504], ["O", 0.2508, 0.3885, 0.7836], ["Si", 0.2287, 0.0223, 0.8911], ["O", 0.8358, 0.0389, 0.676], ["Si", 0.7629, 0.4392, 0.8953], ["O", 0.365, 0.6967, 0.6324], ["O", 0.8015, 0.6375, 0.9647], ["Si", 0.4744, 0.3656, 0.722], ["O", 0.7724, 0.9371, 0.8363], ["O", 0.1186, 0.0603, 0.9099], ["O", 0.0022, 0.4806, 0.6304], ["O", 0.8303, 0.7959, 0.6765], ["O", 0.5236, 0.473, 0.7894], ["Si", 0.5064, 0.7581, 0.6542], ["Si", 0.9697, 0.7501, 0.8867], ["O", 0.5017, 0.014, 0.6298], ["Si", 0.6957, 0.9798, 0.6977], ["O", 0.3288, 0.5697, 0.8408], ["Si", 0.554, 0.1399, 0.7104], ["O", 0.5965, 0.687, 0.8606], ["O", 0.675, 0.8689, 0.9651], ["O", 0.1981, 0.8637, 0.9642], ["O", 0.8148, 0.6597, 0.6287], ["O", 0.3818, 0.9552, 0.7828], ["O", 0.2062, 0.9878, 0.741], ["O", 0.3319, 0.2135, 0.8076], ["O", 0.9919, 0.9922, 0.6356], ["O", 0.8298, 0.1963, 0.9654], ["Si", 0.7602, 0.3379, 0.8342], ["O", 0.6581, 0.3551, 0.9655], ["Si", 0.3071, 0.2431, 0.8414], ["Si", 0.6608, 0.496, 0.9501], ["O", 0.0112, 0.3551, 0.6798], ["O", 0.6979, 0.1269, 0.7081], ["O", 0.5219, 0.7749, 0.9212]]}, "definitions": "The barrier for holes is the channel's valence edge less the insulator's, and that for electrons is the insulator's conduction edge less the channel's. By our own rule, the glass's valence edge passes over one filled level for every 20 anions, which in oxides usually puts it 0.2 to 0.7 eV under the highest, and with nitrogen can put it further. Its conduction edge passes over up to as many empty levels that are spread over fewer than ten atoms.", "run_times": ["r²SCAN and HSE06 on the channel's crystal (8 atoms): 8 s on 16 vCPUs (Intel Xeon).", "melt, quench and vibrations of the glass with PET-MAD, 6 runs (115 atoms): 929 to 3,135 s each on 4 vCPUs (AMD EPYC, Intel Xeon).", "r²SCAN relaxation of the glass in the DFT code, 6 runs (115 atoms): 183 to 496 s each on 16 vCPUs (AMD EPYC, Intel Xeon).", "levels of the glass in the DFT code, once with HSE06 and twice with dielectric-dependent PBE0, 6 runs (115 atoms): 244 to 432 s each on 16 vCPUs (AMD EPYC, Intel Xeon).", "melt and quench of the insulator on the channel with PET-MAD, 10 runs (289 atoms): 1,184 to 4,136 s each on 16 vCPUs (AMD EPYC, Intel Xeon).", "r²SCAN relaxation of the stack in the DFT code, 10 runs (385 atoms): 173 to 745 s each on 16 vCPUs (AMD EPYC, Intel Xeon)."]}